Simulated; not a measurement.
{"formula": "Zr2Co21B6", "space_group": "Fm-3m", "property": "plasma frequency and Fermi velocity", "method": {"name": "r²SCAN", "program": "The DFT code and BoltzTraP2 26.3.1", "known_error": "In our tests on 28 metals, its plasma frequencies missed the measured ones by 13% in the median and were mostly too high, most of all in the magnets Fe and FeSn, at 1.7 and 2.6 times the measured."}, "notes": ["BoltzTraP2 interpolated the bands from 455 irreducible k-points. The sums over the Fermi surface are at 300 K, without spin–orbit coupling. The plasma frequency is Drude's, unscreened. All electrons are taken to have one mean free path λ, which isn't calculated. Correlations that make electrons heavier are left out.", "These are the figures of the magnetic order that is given, and can change much with that order.", "The remaining notes are on the crystal's structure and ground state.", "r²SCAN puts the magnetic metals Cr, Fe and Co too low in energy beside many of their compounds, so one that has been made can seem unstable, most of all where that element is among its competing phases.", "r²SCAN can give a metal moments that are too large, or that the real one lacks, and can choose the wrong order."], "values": {"plasma_frequency_eV": 2.73, "rms_fermi_velocity_1e5_m_per_s": 1.73, "resistivity_times_mean_free_path_1e-16_ohm_m2": 16.5, "spin_polarisation_of_current_percent": 65}, "structure": {"cell": {"a": 10.542}, "sites": [["Zr", "8c", 0.25, 0.25, 0.25], ["Co", "4a", 0, 0, 0], ["Co", "32f", 0.3865, 0.3865, 0.3865], ["Co", "48h", 0, 0.1717, 0.1717], ["B", "24e", 0.2704, 0, 0]], "relaxed_in": "r²SCAN", "starting_structure": "a measured one from the Crystallography Open Database"}, "ground_state": {"method": "r²SCAN", "program": "dft", "energy_above_hull_meV_per_atom": 55, "magnetic_order": "ferromagnetic"}, "notes_on_the_results": {"notes": ["The mean plasma frequency is 2.48 eV for the majority spin and 1.15 eV for the minority spin, which add in squares. In these sums the two spins have 0.17 and 0.80 states per eV and atom, with root-mean-square velocities of 3.77 and 0.80 × 10⁵ m/s. With one relaxation time, the current's spin polarisation is 65%, in favour of the majority spin."]}, "run_times": {"this_property": ["r²SCAN single point with band energies, 16 runs (29 atoms, 7×7×7 k-mesh, spin-polarised): from 32 s (bands at 20 k-points) to 1.8 min (bands at 160 k-points) on 16 vCPUs (AMD EPYC), summing to 20 min.", "BoltzTraP2, band interpolation and Boltzmann transport, 5 runs (29 atoms): from 9 s (31 bands, 20 irreducible k-points) to 18 s (32 bands, 455 irreducible k-points) on 4 vCPUs, summing to 56 s.", "Together these used 5.3 vCPU-hours."]}}